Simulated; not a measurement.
{"formula": "Ca2Pt4SnSi3", "space_group": "P-4m2", "property": "electric field gradients and quadrupole couplings", "method": {"name": "r²SCAN", "program": "dft", "known_error": "These runs use's own PAW data, which differ from the ground state's."}, "notes": ["The gradients are for atoms at rest. Vzz is the tensor's principal value of largest size. A coupling is the size of eQVzz/h, for the isotope's tabulated quadrupole moment Q (Stone, IAEA, INDC(NDS)-0833, 2021). A site's number counts its element's sites in the structure's order.", "Spin–orbit coupling is left out, which can move the gradients at and beside Pt and Sn. In our tests it moved some heavy elements' by next to nothing, and Bi's in Bi₂Se₃ by over half."], "caution": "Some of these results are doubtful; see the notes after them.", "structure": {"cell": {"a": 4.24, "c": 10.282}, "sites": [["Ca", "2g", 0, 0.5, 0.242], ["Pt", "1a", 0, 0, 0], ["Pt", "1b", 0.5, 0.5, 0], ["Pt", "2g", 0, 0.5, 0.6473], ["Sn", "1c", 0.5, 0.5, 0.5], ["Si", "1d", 0, 0, 0.5], ["Si", "2g", 0, 0.5, 0.8772]], "relaxed_in": "r²SCAN", "starting_structure": "a calculated one from the Alexandria database"}, "values": {"sites": {"Ca": {"Vzz_1e21_V_per_m2": 1.41, "asymmetry": 0.05, "isotope": "43Ca", "quadrupole_coupling_size_MHz": 1.39, "highest_NQR_line_MHz": 0.297}, "Pt1": {"Vzz_1e21_V_per_m2": 8.36, "asymmetry": 0.0, "Vzz_axis": "along c"}, "Pt2": {"Vzz_1e21_V_per_m2": 8.36, "asymmetry": 0.0, "Vzz_axis": "along c"}, "Pt3": {"Vzz_1e21_V_per_m2": -10.7, "asymmetry": 0.3, "Vzz_axis": "along c (towards a neighbouring Si)"}, "Sn": {"Vzz_1e21_V_per_m2": -14.4, "asymmetry": 0.0}, "Si1": {"Vzz_1e21_V_per_m2": -2.37, "asymmetry": 0.0}, "Si2": {"Vzz_1e21_V_per_m2": -1.8, "asymmetry": 0.09}}}, "ground_state": {"method": "r²SCAN", "program": "dft", "energy_above_hull_meV_per_atom": 45, "magnetic_order": "none"}, "notes_on_the_results": {"notes": ["At Pt2, a coarser mesh of k-points changes the gradient by 5%.", "By Löwdin's projections in the DFT code, Pt1's d orbitals hold 9.01 electrons, and dxy + dx²−y² − (dxz + dyz)/2 − dz² is −0.08, with z along the axis of Vzz; Pt2's d orbitals hold 9.01 electrons, and dxy + dx²−y² − (dxz + dyz)/2 − dz² is −0.07, with z along the axis of Vzz; Pt3's d orbitals hold 9.03 electrons, and dxy + dx²−y² − (dxz + dyz)/2 − dz² is +0.01, with z along the axis of Vzz. These counts move charge from anions to cations, so they compare only between sites with like neighbours, and to about 0.03 electron. A positive imbalance makes Vzz more positive, but uneven p orbitals, which aren't counted, often outweigh it.", "The gradient at Pt1, Pt2 and Pt3 is what is left of large parts that cancel.", "At Ca, Sn, Si1 and Si2, a coarser mesh of k-points may change the gradient by up to a quarter, or by 0.04 × 10²¹ V/m² where it is small.", "We haven't compared a gradient at Pt1, Pt2 and Pt3 with measurement, so the known error doesn't cover it."]}, "run_times": {"this_property": ["r²SCAN single point with electric field gradients (10 atoms, 2,250 k-points): 4.0 min on 4 vCPUs (Intel Xeon).", "r²SCAN single point with electric field gradients on a coarser k-mesh as a check (10 atoms, 968 k-points): 38 s on 4 vCPUs (Intel Xeon).", "r²SCAN single point (10 atoms, 486 k-points): 35 s on 4 vCPUs (AMD EPYC).", "Together these used 21 vCPU-minutes."]}}